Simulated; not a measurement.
{"material": "amorphous Ti₀.₉Sm₀.₁O₁.₁₉N₀.₅₁ on monolayer MoS₂", "family": "amorphous insulators on monolayer channels", "design": {"channel": "MoS2", "host": "Ti", "guest": "Sm", "share": 0.1, "nitrogen": 0.3}, "what": "one cell of amorphous Ti₀.₉Sm₀.₁O₁.₁₉N₀.₅₁", "formula": "Sm4Ti35N20O46", "method": "Quenched from the melt with the learned potential PET-MAD, which also gave the vibrations, and relaxed with its cell in r²SCAN (our DFT code). The gap with vibrations is from one snapshot, so its difference from the gap at rest is noisy. A gap is at Γ. It passes over one filled level for every 20 anions, and up to as many empty ones that are spread over fewer than ten atoms. Our DFT code is version 0.2.0, and VASP is version 6.6.1, in our patched build r10. PET-MAD gives forces in two ways, as the gradient of its energy and by a quicker direct prediction, which needn't agree with it. This cell was quenched with the gradient, and the glasses in the method's own check against measurements with the direct forces. The optical permittivity is from r²SCAN in VASP.", "check_against_measurements": {"summary": "This method failed its check, against 20 barriers for holes by photoemission on MoS₂ and WS₂ of one or more layers. A change of insulator was 1.31 eV off (root mean square), where 0.5 was allowed and predicting no change gives 1.28. The values were 1.0 eV off, and the worst, one each of TiO₂ and ZnO, 2.5 eV. Three changes of channel on silica were 0.95 eV off, against 0.57. Six conduction edges by internal photoemission were from 0.4 eV too low to 1.4 eV too high. These figures are from before hydrogen was tethered to the anions in the melt. The channel's gap, which the barrier for electrons subtracts, is unchecked, as are the density, the permittivity and the bonds.", "properties": {}}, "known_limit": "Where our DFT code holds a lanthanide's 4f shell in the core, it uses pslibrary's PAW files with an added f projector. That projector was set by agreement with VASP, so a repeat in VASP isn't wholly independent.", "caveats": ["The learned potential treated Sm as Y. DFT has Sm with its 4f shell in the core, so the edges leave out any 4f levels.", "By our own rule, a cell is partly crystallised if its cations' strongest Bragg peak is over half a perfect crystal's. Glassy ones have 0.15 to 0.4 of it, and some lie between.", "The hybrid's gaps of these glasses can miss those of real films by about 2 eV either way. Silica's is 9.9 eV against a measured 8.9 (Afanas'ev and Stesmans, 2000)."], "quench_ps": 14.1, "partly_crystallised": false, "density_g_cm3": 4.049, "optical_permittivity_zz": 5.841, "gap_ev": {"r2scan": 2.476, "hse06": 3.401, "dielectric_dependent_pbe0": 3.517, "dielectric_dependent_pbe0_with_vibrations": 3.229}, "cations": {"Sm": {"anions_around": 7.0, "median_bond_angstrom": 2.41}, "Ti": {"anions_around": 5.114, "median_bond_angstrom": 1.941}}, "largest_force_left_ev_angstrom": 0.123, "structure_from_learned_potential": {"lattice_angstrom": [[10.951, 0.0, 0.0], [0.0, 10.951, 0.0], [0.0, 0.0, 10.951]], "sites_fractional": [["Ti", 0.7836, 0.8246, 0.3677], ["O", 0.8163, 0.3986, 0.5125], ["O", 0.8775, 0.8566, 0.5274], ["Ti", 0.2532, 0.2962, 0.6486], ["Ti", 0.6534, 0.0725, 0.3415], ["O", 0.6645, 0.5936, 0.9664], ["N", 0.3811, 0.8796, 0.5351], ["Ti", 0.9249, 0.9797, 0.1631], ["N", 0.91, 0.6302, 0.052], ["O", 0.6997, 0.9878, 0.7093], ["O", 0.0856, 0.567, 0.8571], ["O", 0.9339, 0.7823, 0.3018], ["N", 0.6962, 0.1537, 0.492], ["N", 0.1994, 0.6489, 0.0713], ["Ti", 0.0825, 0.369, 0.2404], ["Sm", 0.8164, 0.9519, 0.8896], ["Ti", 0.0554, 0.7045, 0.151], ["O", 0.3806, 0.5948, 0.8932], ["Ti", 0.7849, 0.0181, 0.5642], ["Ti", 0.3151, 0.5202, 0.1141], ["N", 0.7207, 0.2232, 0.2691], ["Ti", 0.0922, 0.1337, 0.425], ["Ti", 0.4356, 0.3036, 0.9507], ["Ti", 0.5283, 0.5451, 0.7793], ["O", 0.6719, 0.518, 0.6931], ["O", 0.2472, 0.4701, 0.2555], ["O", 0.4332, 0.5023, 0.6496], ["Ti", 0.509, 0.1769, 0.5432], ["N", 0.3151, 0.8245, 0.9042], ["N", 0.9064, 0.5732, 0.7106], ["N", 0.1528, 0.1638, 0.609], ["O", 0.5485, 0.2886, 0.0812], ["Ti", 0.4977, 0.8674, 0.4186], ["Ti", 0.6961, 0.1948, 0.1117], ["N", 0.9183, 0.3515, 0.2798], ["Ti", 0.2324, 0.6731, 0.8955], ["O", 0.3048, 0.5645, 0.4626], ["N", 0.9526, 0.0199, 0.7369], ["N", 0.5365, 0.7131, 0.7409], ["Ti", 0.8255, 0.2654, 0.4126], ["Sm", 0.3659, 0.6977, 0.6063], ["O", 0.5437, 0.4115, 0.8928], ["Sm", 0.7319, 0.7173, 0.6507], ["Ti", 0.9361, 0.6595, 0.8777], ["Ti", 0.8124, 0.4308, 0.6716], ["Ti", 0.3399, 0.9974, 0.9091], ["O", 0.6726, 0.7579, 0.2527], ["Ti", 0.621, 0.4636, 0.0623], ["N", 0.6633, 0.9164, 0.4656], ["N", 0.3827, 0.2963, 0.5217], ["Ti", 0.8696, 0.2384, 0.9321], ["Ti", 0.8719, 0.4672, 0.1515], ["Ti", 0.5041, 0.9233, 0.1163], ["Ti", 0.5859, 0.1006, 0.794], ["O", 0.2364, 0.0377, 0.4161], ["O", 0.5875, 0.2275, 0.6889], ["O", 0.569, 0.4571, 0.4004], ["O", 0.4456, 0.155, 0.888], ["O", 0.0303, 0.2448, 0.8513], ["N", 0.1621, 0.7543, 0.3195], ["O", 0.4933, 0.0728, 0.3963], ["O", 0.3013, 0.3702, 0.0335], ["O", 0.1189, 0.8935, 0.5702], ["N", 0.7222, 0.5401, 0.1928], ["O", 0.2839, 0.3093, 0.8138], ["N", 0.5144, 0.9489, 0.8907], ["O", 0.7541, 0.6557, 0.4499], ["O", 0.1383, 0.4179, 0.6334], ["Ti", 0.0347, 0.7927, 0.4511], ["N", 0.882, 0.1038, 0.0492], ["O", 0.3537, 0.99, 0.0832], ["Ti", 0.9908, 0.1743, 0.68], ["O", 0.5144, 0.6962, 0.4381], ["O", 0.2146, 0.1239, 0.9732], ["O", 0.7993, 0.7601, 0.8329], ["O", 0.6112, 0.0439, 0.1532], ["O", 0.0345, 0.5473, 0.2471], ["O", 0.4794, 0.5303, 0.1361], ["O", 0.0668, 0.3348, 0.0778], ["O", 0.4305, 0.8722, 0.26], ["O", 0.4175, 0.0832, 0.6472], ["O", 0.7108, 0.1429, 0.9015], ["O", 0.8066, 0.9834, 0.2917], ["Ti", 0.0835, 0.9055, 0.737], ["Ti", 0.7357, 0.7046, 0.0875], ["O", 0.1979, 0.6935, 0.712], ["N", 0.0606, 0.6391, 0.505], ["O", 0.0306, 0.8038, 0.8629], ["N", 0.7898, 0.3529, 0.0353], ["Ti", 0.1639, 0.5956, 0.3682], ["O", 0.0448, 0.0447, 0.2808], ["Ti", 0.2776, 0.0028, 0.5803], ["Ti", 0.6376, 0.6041, 0.3496], ["Ti", 0.0796, 0.5672, 0.6729], ["Sm", 0.2236, 0.9393, 0.2349], ["N", 0.9294, 0.1497, 0.5095], ["O", 0.5623, 0.778, 0.0492], ["O", 0.0615, 0.8754, 0.1151], ["O", 0.8127, 0.8598, 0.0727], ["Ti", 0.1664, 0.2708, 0.9474], ["O", 0.1455, 0.2722, 0.3623], ["O", 0.8477, 0.2831, 0.7452], ["Ti", 0.4822, 0.7808, 0.8924], ["Ti", 0.4277, 0.4524, 0.485], ["O", 0.2269, 0.9839, 0.7612]]}, "structure_after_r2scan": {"lattice_angstrom": [[11.391, 0.328, 0.358], [0.328, 11.113, -0.019], [0.358, -0.019, 10.689]], "sites_fractional": [["Ti", 0.7858, 0.8253, 0.3678], ["O", 0.8179, 0.3927, 0.5285], ["O", 0.879, 0.8516, 0.5357], ["Ti", 0.2568, 0.2756, 0.6215], ["Ti", 0.6685, 0.0828, 0.3356], ["O", 0.5596, 0.6301, 0.9502], ["N", 0.3866, 0.8917, 0.5435], ["Ti", 0.9441, 0.9638, 0.1645], ["N", 0.8987, 0.6043, 0.0551], ["O", 0.7125, 0.9945, 0.7253], ["O", 0.0943, 0.5675, 0.8556], ["O", 0.9437, 0.7863, 0.3047], ["N", 0.6883, 0.159, 0.504], ["N", 0.1922, 0.6196, 0.0644], ["Ti", 0.0559, 0.3833, 0.2464], ["Sm", 0.8324, 0.9375, 0.8985], ["Ti", 0.0684, 0.6966, 0.1723], ["O", 0.3567, 0.5699, 0.8299], ["Ti", 0.7796, 0.0225, 0.5662], ["Ti", 0.2852, 0.4849, 0.1165], ["N", 0.7269, 0.2229, 0.2691], ["Ti", 0.0802, 0.1248, 0.4203], ["Ti", 0.4314, 0.3011, 0.8807], ["Ti", 0.5379, 0.5544, 0.7845], ["O", 0.692, 0.5181, 0.725], ["O", 0.2314, 0.4433, 0.2709], ["O", 0.4794, 0.5089, 0.6285], ["Ti", 0.4993, 0.1766, 0.5452], ["N", 0.3359, 0.8038, 0.9061], ["N", 0.9198, 0.5569, 0.7205], ["N", 0.1385, 0.1663, 0.5947], ["O", 0.5598, 0.3427, 0.131], ["Ti", 0.5092, 0.885, 0.4273], ["Ti", 0.6689, 0.2246, 0.1075], ["N", 0.8917, 0.3779, 0.2758], ["Ti", 0.2368, 0.6621, 0.8893], ["O", 0.3208, 0.5726, 0.4586], ["N", 0.9645, 0.0156, 0.7424], ["N", 0.5464, 0.7208, 0.7294], ["Ti", 0.82, 0.268, 0.4143], ["Sm", 0.3722, 0.702, 0.6165], ["O", 0.536, 0.4164, 0.8999], ["Sm", 0.7481, 0.7134, 0.6546], ["Ti", 0.9394, 0.6411, 0.8847], ["Ti", 0.8248, 0.4235, 0.6898], ["Ti", 0.3256, 0.9751, 0.8983], ["O", 0.6858, 0.7719, 0.2508], ["Ti", 0.5589, 0.499, 0.0701], ["N", 0.6702, 0.9145, 0.4791], ["N", 0.3993, 0.3071, 0.5064], ["Ti", 0.8808, 0.2105, 0.9367], ["Ti", 0.8299, 0.4604, 0.1359], ["Ti", 0.5108, 0.9492, 0.1228], ["Ti", 0.5915, 0.0952, 0.8278], ["O", 0.2364, 0.0416, 0.403], ["O", 0.5322, 0.2148, 0.7284], ["O", 0.5842, 0.4721, 0.381], ["O", 0.4968, 0.1796, 0.9611], ["O", 0.0358, 0.2419, 0.8529], ["N", 0.168, 0.7397, 0.3155], ["O", 0.5055, 0.0713, 0.4072], ["O", 0.3123, 0.3545, 0.0048], ["O", 0.1162, 0.8978, 0.5543], ["N", 0.6863, 0.5629, 0.1589], ["O", 0.2835, 0.2881, 0.7908], ["N", 0.4855, 0.9684, 0.8472], ["O", 0.7567, 0.6592, 0.4445], ["O", 0.1658, 0.4263, 0.6173], ["Ti", 0.0317, 0.7957, 0.4518], ["N", 0.9223, 0.0742, 0.0399], ["O", 0.3632, 0.9862, 0.0755], ["Ti", 0.9863, 0.1652, 0.6811], ["O", 0.5202, 0.7107, 0.4333], ["O", 0.2178, 0.1142, 0.9641], ["O", 0.7815, 0.7293, 0.8803], ["O", 0.6028, 0.0693, 0.1671], ["O", 0.0427, 0.5558, 0.2745], ["O", 0.4233, 0.5508, 0.15], ["O", 0.0891, 0.3424, 0.0827], ["O", 0.4485, 0.8824, 0.2635], ["O", 0.363, 0.1186, 0.6246], ["O", 0.7224, 0.1287, 0.9319], ["O", 0.81, 0.9843, 0.2955], ["Ti", 0.0851, 0.8866, 0.7308], ["Ti", 0.748, 0.7185, 0.0717], ["O", 0.1855, 0.7127, 0.716], ["N", 0.065, 0.6467, 0.5166], ["O", 0.998, 0.7965, 0.8509], ["N", 0.7996, 0.3296, 0.0322], ["Ti", 0.174, 0.5866, 0.3827], ["O", 0.0476, 0.0217, 0.2867], ["Ti", 0.2627, 0.0039, 0.5696], ["Ti", 0.6403, 0.6215, 0.3454], ["Ti", 0.0912, 0.5646, 0.6743], ["Sm", 0.2332, 0.9239, 0.2297], ["N", 0.9187, 0.1415, 0.5072], ["O", 0.6077, 0.8435, 0.022], ["O", 0.0812, 0.8556, 0.1097], ["O", 0.8427, 0.8465, 0.0888], ["Ti", 0.1702, 0.2619, 0.9411], ["O", 0.1017, 0.2673, 0.3561], ["O", 0.8493, 0.2688, 0.7539], ["Ti", 0.5053, 0.79, 0.8862], ["Ti", 0.4467, 0.4617, 0.4737], ["O", 0.218, 0.963, 0.7564]]}, "run_times": ["r²SCAN and HSE06 on the channel in our DFT code, 2 runs (3 to 12 atoms): 8 to 30 s each on 16 vCPUs (AMD EPYC, Intel Xeon).", "melt and quench of the film with PET-MAD, 16 runs (122 atoms): 1,576 to 4,232 s each on 4 vCPUs (AMD EPYC).", "relaxation of the sheet on the film with PET-MAD and D3, 16 runs (158 atoms): 434 to 843 s each on 4 vCPUs (AMD EPYC).", "r²SCAN+rVV10 relaxation of the stack in our DFT code, 16 runs (158 atoms): 72 to 212 s each on 16 vCPUs (AMD EPYC, Intel Xeon).", "melt, quench and vibrations of the glass with PET-MAD, on its energy's gradient, 6 runs (105 atoms): 2,290 to 3,700 s each on 4 vCPUs (AMD EPYC, Intel Xeon).", "r²SCAN relaxation of the glass in our DFT code, 6 runs (105 atoms): 213 to 649 s each on 16 vCPUs (AMD EPYC, Intel Xeon).", "levels of the glass in our DFT code, once with HSE06 and twice with dielectric-dependent PBE0, 6 runs (105 atoms): 326 to 633 s each on 16 vCPUs (AMD EPYC, Intel Xeon)."]}